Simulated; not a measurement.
{"formula": "RaCuCmO2(BO3)", "space_group": "P4bm", "property": "a calculation that gave no result", "of": {"calculation": "a fit to the energies of spin orders", "settings": {"transition": "Néel"}}, "method": {"name": "a fit to the energies of spin orders, for the crystal as relaxed in r²SCAN+U (U = 3 eV on Cu)", "program": "The DFT code for the ground state"}, "notes": ["The remaining notes are on the crystal's structure and ground state.", "Nearly all the compounds of Cm and Ra from which the hull is built are copies of like elements' compounds, so a missing competing phase is likelier than usual.", "In our tests on ten oxides and oxychlorides of divalent Cu, the gap in r²SCAN with a U missed measured ones by 0.4 eV on average, and was from 1.0 too narrow to 0.4 too wide.", "With spin–orbit coupling a gap in r²SCAN+U is usually too narrow, so it needn't be nearer the real one than the gap without.", "r²SCAN+U can choose the wrong magnetic order, or give one to a crystal that really has none."], "structure": {"cell": {"a": 5.557, "c": 7.604}, "sites": [["Ra", "2a", 0, 0, 0], ["Cu", "2b", 0.5, 0, 0.2824], ["Cm", "2a", 0, 0, 0.4962], ["B", "2b", 0.5, 0, 0.7545], ["O", "2b", 0.5, 0, 0.9367], ["O", "4c", 0.1541, 0.6541, 0.667], ["O", "4c", 0.2533, 0.7533, 0.2967]], "relaxed_in": "r²SCAN+U (U = 3 eV on Cu)", "starting_structure": "a guess, made by putting other elements into another crystal's structure, with its cell estimated from like compounds, by learned potentials and a fit to DFT's volumes"}, "ground_state": {"method": "r²SCAN+U", "program": "dft", "energy_above_hull_meV_per_atom": 0, "magnetic_order": "antiferromagnetic"}, "notes_on_the_results": {"notes": ["The calculation in r²SCAN+U (U = 3 eV on Cu) gave no ordering temperature. The couplings were to be fitted to the energies of collinear orders. 14 runs were made, in cells of up to 36 atoms, of which 5 are left out, for moments that changed their sizes or directions. The k-meshes have 18 to 36 points. That leaves too few to fix the couplings, so there are no values. Spins that turn over or change size with their order don't follow a Heisenberg model."]}, "run_times": {"this_calculation": ["r²SCAN+U single point, 9 runs (spin-polarised): from 97 s (18 atoms, 36 k-points) to 6.3 min (36 atoms, 18 k-points) on 4 vCPUs (Intel Xeon), summing to 32 min.", "r²SCAN+U single point, 5 runs (36 atoms, spin-polarised): from 72 s to 2.5 min (both of those: 24 k-points) on 16 vCPUs (Intel Xeon), summing to 9.1 min.", "Together these used 4.6 vCPU-hours."]}}